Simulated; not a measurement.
{"formula": "SrSi7N10", "space_group": "Pc", "property": "Raman spectrum", "method": {"name": "harmonic modes at Γ, from force constants, Born charges and Raman tensors by perturbation theory in r²SCAN, with Placzek's formula for a powder's areas at 532 nm and 300 K, off resonance", "program": "The DFT code, with our own scripts for the modes, their symmetries and their areas", "known_error": "In our tests on 40 insulators, half of 110 measured Raman lines were met within 1.4%, and nine in ten within 7%; the line of largest area was the one that is measured strongest in 8 of 10 crystals (whose spectra we took from memory), and no efficiency was set against a measured one."}, "notes": ["Strongest means of largest area. Widths aren't calculated, and a narrow line may stand taller.", "Only a few kinds of bond are examined in naming a mode's motion, so it may also stretch others.", "The remaining notes are on the crystal's structure and ground state.", "The gap in r²SCAN is typically 20 to 30% too narrow, by our tests."], "structure": {"cell": {"a": 6.835, "b": 6.729, "c": 9.61, "beta": 106.11}, "sites": [["Sr", "2a", 0.005, 0.0507, 0.0054], ["Si", "2a", 0.1015, 0.3761, 0.3556], ["Si", "2a", 0.2852, 0.3654, 0.6721], ["Si", "2a", 0.4121, 0.0258, 0.3372], ["Si", "2a", 0.467, 0.3708, 0.9773], ["Si", "2a", 0.5972, 0.0267, 0.649], ["Si", "2a", 0.6548, 0.3805, 0.2811], ["Si", "2a", 0.8419, 0.395, 0.5913], ["N", "2a", 0.0635, 0.3821, 0.532], ["N", "2a", 0.2037, 0.156, 0.3335], ["N", "2a", 0.2471, 0.416, 0.8405], ["N", "2a", 0.3827, 0.1317, 0.6879], ["N", "2a", 0.4524, 0.4619, 0.1411], ["N", "2a", 0.5043, 0.1175, 0.9931], ["N", "2a", 0.6319, 0.1298, 0.3006], ["N", "2a", 0.6644, 0.4986, 0.4406], ["N", "2a", 0.7952, 0.1659, 0.6437], ["N", "2a", 0.872, 0.422, 0.2263]], "relaxed_in": "r²SCAN", "starting_structure": "a calculated one from the Materials Project"}, "values": {"lines_allowed_by_symmetry": 105, "strongest_line_cm-1": 94, "strongest_line_percent_of_area": 11, "strongest_line_efficiency_1e-9_per_cm_per_sr": 17, "total_efficiency_1e-9_per_cm_per_sr": 150, "lines": [{"frequency_cm-1": 42, "symmetry": "A′", "area_percent_of_strongest": null, "kinetic_energy_and_motion": "Sr 78%"}, {"frequency_cm-1": 42, "symmetry": "A″", "area_percent_of_strongest": null, "kinetic_energy_and_motion": "Sr 98%"}, {"frequency_cm-1": 81, "symmetry": "A′", "area_percent_of_strongest": 62, "kinetic_energy_and_motion": "Sr 80%"}, {"frequency_cm-1": 86, "symmetry": "A″", "area_percent_of_strongest": 18, "kinetic_energy_and_motion": "Sr 95%"}, {"frequency_cm-1": 94, "symmetry": "A′", "area_percent_of_strongest": 100, "kinetic_energy_and_motion": "Sr 92%"}, {"frequency_cm-1": 102, "symmetry": "A″", "area_percent_of_strongest": 8, "kinetic_energy_and_motion": "Sr 76%"}, {"frequency_cm-1": 174, "symmetry": "A″", "area_percent_of_strongest": 9, "kinetic_energy_and_motion": "N 60%, Si 38%"}, {"frequency_cm-1": 193, "symmetry": "A″", "area_percent_of_strongest": 4, "kinetic_energy_and_motion": "N 53%, Si 45%"}, {"frequency_cm-1": 198, "symmetry": "A′", "area_percent_of_strongest": 11, "kinetic_energy_and_motion": "N 54%, Si 43%"}, {"frequency_cm-1": 208, "symmetry": "A′", "area_percent_of_strongest": 50, "kinetic_energy_and_motion": "N 63%, Si 37%"}, {"frequency_cm-1": 212, "symmetry": "A′", "area_percent_of_strongest": 42, "kinetic_energy_and_motion": "N 64%, Si 34%"}, {"frequency_cm-1": 220, "symmetry": "A′", "area_percent_of_strongest": 22, "kinetic_energy_and_motion": "N 62%, Si 37%"}, {"frequency_cm-1": 232, "symmetry": "A′", "area_percent_of_strongest": 6, "kinetic_energy_and_motion": "N 54%, Si 45%"}, {"frequency_cm-1": 236, "symmetry": "A″", "area_percent_of_strongest": "<1", "kinetic_energy_and_motion": "N 80%, Si 19%"}, {"frequency_cm-1": 249, "symmetry": "A″", "area_percent_of_strongest": 20, "kinetic_energy_and_motion": "N 60%, Si 39%"}, {"frequency_cm-1": 270, "symmetry": "A′", "area_percent_of_strongest": 34, "kinetic_energy_and_motion": "N 66%, Si 34%"}, {"frequency_cm-1": 273, "symmetry": "A″", "area_percent_of_strongest": 9, "kinetic_energy_and_motion": "N 59%, Si 40%"}, {"frequency_cm-1": 284, "symmetry": "A″", "area_percent_of_strongest": 2, "kinetic_energy_and_motion": "N 67%, Si 32%"}, {"frequency_cm-1": 290, "symmetry": "A′", "area_percent_of_strongest": 7, "kinetic_energy_and_motion": "N 56%, Si 43%"}, {"frequency_cm-1": 302, "symmetry": "A″", "area_percent_of_strongest": 2, "kinetic_energy_and_motion": "Si 52%, N 47%"}, {"frequency_cm-1": 310, "symmetry": "A′", "area_percent_of_strongest": 18, "kinetic_energy_and_motion": "N 68%, Si 32%"}, {"frequency_cm-1": 314, "symmetry": "A″", "area_percent_of_strongest": "<1", "kinetic_energy_and_motion": "Si 59%, N 41%"}, {"frequency_cm-1": 327, "symmetry": "A″", "area_percent_of_strongest": 1, "kinetic_energy_and_motion": "N 54%, Si 46%"}, {"frequency_cm-1": 331, "symmetry": "A′", "area_percent_of_strongest": 28, "kinetic_energy_and_motion": "Si 61%, N 39%"}, {"frequency_cm-1": 341, "symmetry": "A″", "area_percent_of_strongest": "<1", "kinetic_energy_and_motion": "N 57%, Si 43%"}, {"frequency_cm-1": 348, "symmetry": "A″", "area_percent_of_strongest": 4, "kinetic_energy_and_motion": "Si 64%, N 36%"}, {"frequency_cm-1": 354, "symmetry": "A″", "area_percent_of_strongest": 3, "kinetic_energy_and_motion": "Si 55%, N 45%"}, {"frequency_cm-1": 356, "symmetry": "A′", "area_percent_of_strongest": 16, "kinetic_energy_and_motion": "N 58%, Si 42%"}, {"frequency_cm-1": 364, "symmetry": "A′", "area_percent_of_strongest": 6, "kinetic_energy_and_motion": "N 62%, Si 38%"}, {"frequency_cm-1": 367, "symmetry": "A″", "area_percent_of_strongest": 3, "kinetic_energy_and_motion": "Si 52%, N 48%"}, {"frequency_cm-1": 379, "symmetry": "A′", "area_percent_of_strongest": 2, "kinetic_energy_and_motion": "Si 50%, N 50%"}, {"frequency_cm-1": 385, "symmetry": "A″", "area_percent_of_strongest": "<1", "kinetic_energy_and_motion": "Si 53%, N 47%"}, {"frequency_cm-1": 390, "symmetry": "A″", "area_percent_of_strongest": 6, "kinetic_energy_and_motion": "N 56%, Si 44%"}, {"frequency_cm-1": 391, "symmetry": "A′", "area_percent_of_strongest": 11, "kinetic_energy_and_motion": "Si 55%, N 45%"}, {"frequency_cm-1": 396, "symmetry": "A′", "area_percent_of_strongest": 7, "kinetic_energy_and_motion": "N 59%, Si 41%"}, {"frequency_cm-1": 397, "symmetry": "A″", "area_percent_of_strongest": "<1", "kinetic_energy_and_motion": "N 64%, Si 36%"}, {"frequency_cm-1": 407, "symmetry": "A′", "area_percent_of_strongest": 15, "kinetic_energy_and_motion": "Si 65%, N 35%"}, {"frequency_cm-1": 418, "symmetry": "A″", "area_percent_of_strongest": 8, "kinetic_energy_and_motion": "N 64%, Si 36%"}, {"frequency_cm-1": 420, "symmetry": "A″", "area_percent_of_strongest": "<1", "kinetic_energy_and_motion": "N 51%, Si 48%"}, {"frequency_cm-1": 423, "symmetry": "A′", "area_percent_of_strongest": 8, "kinetic_energy_and_motion": "Si 52%, N 48%"}, {"frequency_cm-1": 431, "symmetry": "A″", "area_percent_of_strongest": 3, "kinetic_energy_and_motion": "Si 61%, N 39%"}, {"frequency_cm-1": 435, "symmetry": "A′", "area_percent_of_strongest": 20, "kinetic_energy_and_motion": "N 68%, Si 32%"}, {"frequency_cm-1": 441, "symmetry": "A′", "area_percent_of_strongest": 6, "kinetic_energy_and_motion": "N 59%, Si 41%"}, {"frequency_cm-1": 447, "symmetry": "A″", "area_percent_of_strongest": 2, "kinetic_energy_and_motion": "N 62%, Si 38%"}, {"frequency_cm-1": 464, "symmetry": "A″", "area_percent_of_strongest": 6, "kinetic_energy_and_motion": "Si 55%, N 45%"}, {"frequency_cm-1": 469, "symmetry": "A′", "area_percent_of_strongest": 2, "kinetic_energy_and_motion": "Si 60%, N 40%"}, {"frequency_cm-1": 475, "symmetry": "A′", "area_percent_of_strongest": 38, "kinetic_energy_and_motion": "N 58%, Si 42%"}, {"frequency_cm-1": 476, "symmetry": "A″", "area_percent_of_strongest": 14, "kinetic_energy_and_motion": "N 53%, Si 47%"}, {"frequency_cm-1": 493, "symmetry": "A′", "area_percent_of_strongest": 29, "kinetic_energy_and_motion": "N 57%, Si 43%"}, {"frequency_cm-1": 495, "symmetry": "A″", "area_percent_of_strongest": 4, "kinetic_energy_and_motion": "N 57%, Si 43%"}, {"frequency_cm-1": 515, "symmetry": "A′", "area_percent_of_strongest": 2, "kinetic_energy_and_motion": "N 57%, Si 43%"}, {"frequency_cm-1": 535, "symmetry": "A″", "area_percent_of_strongest": "<1", "kinetic_energy_and_motion": "N 69%, Si 31%"}, {"frequency_cm-1": 539, "symmetry": "A′", "area_percent_of_strongest": 5, "kinetic_energy_and_motion": "Si 62%, N 38%"}, {"frequency_cm-1": 552, "symmetry": "A″", "area_percent_of_strongest": "<1", "kinetic_energy_and_motion": "Si 65%, N 35%"}, {"frequency_cm-1": 595, "symmetry": "A′", "area_percent_of_strongest": 2, "kinetic_energy_and_motion": "Si 69%, N 31%"}, {"frequency_cm-1": 609, "symmetry": "A″", "area_percent_of_strongest": 3, "kinetic_energy_and_motion": "Si 70%, N 30%"}, {"frequency_cm-1": 626, "symmetry": "A′", "area_percent_of_strongest": 10, "kinetic_energy_and_motion": "Si 56%, N 43%"}, {"frequency_cm-1": 633, "symmetry": "A″", "area_percent_of_strongest": 3, "kinetic_energy_and_motion": "Si 65%, N 35%"}, {"frequency_cm-1": 640, "symmetry": "A′", "area_percent_of_strongest": 39, "kinetic_energy_and_motion": "Si 67%, N 33%"}, {"frequency_cm-1": 654, "symmetry": "A′", "area_percent_of_strongest": 11, "kinetic_energy_and_motion": "Si 79%, N 20%"}, {"frequency_cm-1": 659, "symmetry": "A″", "area_percent_of_strongest": 1, "kinetic_energy_and_motion": "Si 62%, N 38%"}, {"frequency_cm-1": 672, "symmetry": "A′", "area_percent_of_strongest": 7, "kinetic_energy_and_motion": "Si 70%, N 30%"}, {"frequency_cm-1": 683, "symmetry": "A″", "area_percent_of_strongest": "<1", "kinetic_energy_and_motion": "Si 89%"}, {"frequency_cm-1": 694, "symmetry": "A′", "area_percent_of_strongest": "<1", "kinetic_energy_and_motion": "Si 82%, N 18%"}, {"frequency_cm-1": 702, "symmetry": "A″", "area_percent_of_strongest": "<1", "kinetic_energy_and_motion": "Si 87%"}, {"frequency_cm-1": 721, "symmetry": "A′", "area_percent_of_strongest": 6, "kinetic_energy_and_motion": "Si 71%, N 29%"}, {"frequency_cm-1": 721, "symmetry": "A″", "area_percent_of_strongest": 3, "kinetic_energy_and_motion": "Si 62%, N 38%"}, {"frequency_cm-1": 733, "symmetry": "A″", "area_percent_of_strongest": 7, "kinetic_energy_and_motion": "N 73%, Si 27%; stretches Si–N"}, {"frequency_cm-1": 742, "symmetry": "A′", "area_percent_of_strongest": 8, "kinetic_energy_and_motion": "N 54%, Si 46%; stretches Si–N"}, {"frequency_cm-1": 755, "symmetry": "A′", "area_percent_of_strongest": 20, "kinetic_energy_and_motion": "Si 76%, N 24%"}, {"frequency_cm-1": 766, "symmetry": "A″", "area_percent_of_strongest": 2, "kinetic_energy_and_motion": "Si 79%, N 20%"}, {"frequency_cm-1": 786, "symmetry": "A′", "area_percent_of_strongest": 1, "kinetic_energy_and_motion": "N 65%, Si 35%; stretches Si–N"}, {"frequency_cm-1": 827, "symmetry": "A″", "area_percent_of_strongest": "<1", "kinetic_energy_and_motion": "N 65%, Si 35%; stretches Si–N"}, {"frequency_cm-1": 834, "symmetry": "A′", "area_percent_of_strongest": 4, "kinetic_energy_and_motion": "N 73%, Si 27%; stretches Si–N"}, {"frequency_cm-1": 846, "symmetry": "A″", "area_percent_of_strongest": "<1", "kinetic_energy_and_motion": "N 82%, Si 18%; stretches Si–N"}, {"frequency_cm-1": 852, "symmetry": "A″", "area_percent_of_strongest": 6, "kinetic_energy_and_motion": "N 78%, Si 22%; stretches Si–N"}, {"frequency_cm-1": 853, "symmetry": "A′", "area_percent_of_strongest": 3, "kinetic_energy_and_motion": "N 77%, Si 23%; stretches Si–N"}, {"frequency_cm-1": 865, "symmetry": "A′", "area_percent_of_strongest": 4, "kinetic_energy_and_motion": "N 77%, Si 23%; stretches Si–N"}, {"frequency_cm-1": 867, "symmetry": "A″", "area_percent_of_strongest": 2, "kinetic_energy_and_motion": "N 73%, Si 27%; stretches Si–N"}, {"frequency_cm-1": 873, "symmetry": "A″", "area_percent_of_strongest": 2, "kinetic_energy_and_motion": "N 77%, Si 23%; stretches Si–N"}, {"frequency_cm-1": 874, "symmetry": "A′", "area_percent_of_strongest": 1, "kinetic_energy_and_motion": "N 81%, Si 19%; stretches Si–N"}, {"frequency_cm-1": 892, "symmetry": "A′", "area_percent_of_strongest": "<1", "kinetic_energy_and_motion": "N 79%, Si 21%; stretches Si–N"}, {"frequency_cm-1": 904, "symmetry": "A′", "area_percent_of_strongest": 1, "kinetic_energy_and_motion": "N 83%, Si 17%; stretches Si–N"}, {"frequency_cm-1": 907, "symmetry": "A″", "area_percent_of_strongest": "<1", "kinetic_energy_and_motion": "N 77%, Si 23%; stretches Si–N"}, {"frequency_cm-1": 914, "symmetry": "A′", "area_percent_of_strongest": 2, "kinetic_energy_and_motion": "N 80%, Si 20%; stretches Si–N"}, {"frequency_cm-1": 917, "symmetry": "A″", "area_percent_of_strongest": 2, "kinetic_energy_and_motion": "N 82%, Si 18%; stretches Si–N"}, {"frequency_cm-1": 936, "symmetry": "A′", "area_percent_of_strongest": 1, "kinetic_energy_and_motion": "N 83%, Si 17%; stretches Si–N"}, {"frequency_cm-1": 941, "symmetry": "A″", "area_percent_of_strongest": "<1", "kinetic_energy_and_motion": "N 82%, Si 18%; stretches Si–N"}, {"frequency_cm-1": 952, "symmetry": "A″", "area_percent_of_strongest": 1, "kinetic_energy_and_motion": "N 79%, Si 21%; stretches Si–N"}, {"frequency_cm-1": 956, "symmetry": "A′", "area_percent_of_strongest": 3, "kinetic_energy_and_motion": "N 81%, Si 19%; stretches Si–N"}, {"frequency_cm-1": 963, "symmetry": "A′", "area_percent_of_strongest": 3, "kinetic_energy_and_motion": "N 80%, Si 20%; stretches Si–N"}, {"frequency_cm-1": 974, "symmetry": "A″", "area_percent_of_strongest": "<1", "kinetic_energy_and_motion": "N 81%, Si 19%; stretches Si–N"}, {"frequency_cm-1": 977, "symmetry": "A″", "area_percent_of_strongest": "<1", "kinetic_energy_and_motion": "N 85%; stretches Si–N"}, {"frequency_cm-1": 982, "symmetry": "A′", "area_percent_of_strongest": 5, "kinetic_energy_and_motion": "N 82%, Si 18%; stretches Si–N"}, {"frequency_cm-1": 1018, "symmetry": "A″", "area_percent_of_strongest": 1, "kinetic_energy_and_motion": "N 77%, Si 23%; stretches Si–N"}, {"frequency_cm-1": 1019, "symmetry": "A′", "area_percent_of_strongest": 3, "kinetic_energy_and_motion": "N 87%; stretches Si–N"}, {"frequency_cm-1": 1040, "symmetry": "A″", "area_percent_of_strongest": 1, "kinetic_energy_and_motion": "N 73%, Si 26%; stretches Si–N"}, {"frequency_cm-1": 1046, "symmetry": "A′", "area_percent_of_strongest": 2, "kinetic_energy_and_motion": "N 85%; stretches Si–N"}, {"frequency_cm-1": 1075, "symmetry": "A″", "area_percent_of_strongest": 5, "kinetic_energy_and_motion": "N 82%, Si 18%; stretches Si–N"}, {"frequency_cm-1": 1099, "symmetry": "A′", "area_percent_of_strongest": 6, "kinetic_energy_and_motion": "N 86%; stretches Si–N"}, {"frequency_cm-1": 1101, "symmetry": "A″", "area_percent_of_strongest": 2, "kinetic_energy_and_motion": "N 87%; stretches Si–N"}, {"frequency_cm-1": 1128, "symmetry": "A′", "area_percent_of_strongest": "<1", "kinetic_energy_and_motion": "N 84%, Si 16%; stretches Si–N"}, {"frequency_cm-1": 1149, "symmetry": "A″", "area_percent_of_strongest": "<1", "kinetic_energy_and_motion": "N 81%, Si 19%; stretches Si–N"}, {"frequency_cm-1": 1164, "symmetry": "A″", "area_percent_of_strongest": 2, "kinetic_energy_and_motion": "N 82%, Si 18%; stretches Si–N"}, {"frequency_cm-1": 1189, "symmetry": "A′", "area_percent_of_strongest": 7, "kinetic_energy_and_motion": "N 81%, Si 19%; stretches Si–N"}], "optical_modes_by_where_symmetry_allows_them": {"Raman and infrared": "52A′ + 53A″"}, "mean_electronic_permittivity": 3.94}, "ground_state": {"method": "r²SCAN", "program": "dft", "energy_above_hull_meV_per_atom": 16, "magnetic_order": "none"}, "notes_on_the_results": {"notes": ["Its lines under 50 cm⁻¹ aren't counted among the strongest, in the shares or in the efficiencies. They lie close to the laser's own line, and their areas go nearly as the inverse square of an unsure frequency. As calculated, and in percent of the strongest line above 50 cm⁻¹, those areas are 37 at 42 and 91 at 42 cm⁻¹.", "In the vibration at 94 cm⁻¹, with the largest move of an atom taken as 0.1 Å, the first-order changes of length include −0.02 to +0.09 Å for Sr–N (2.65 to 3.15 Å long, and changing most at 2.94).", "For the three strongest lines above 50 cm⁻¹, the sites with at least 15% of the kinetic energy are: Sr (92%) in the A′ line at 94 cm⁻¹; Sr (80%) in the A′ line at 81 cm⁻¹; N5 (15%) in the A′ line at 208 cm⁻¹. An element's sites are numbered in the structure's order.", "Polar modes are given at their transverse frequencies, with only the Raman area that is scattered within about 15 cm⁻¹ of those. Their longitudinal and oblique waves scatter at other frequencies, up to 1218 cm⁻¹, and are left out of the lines, the total and the shares.", "A separate calculation of its harmonic spectrum, by frozen waves, found no imaginary mode at its own wavevectors."]}, "run_times": {"this_property": ["r²SCAN DFPT Γ-point phonons, permittivity and Born charges with their ground state (36 atoms, 24 k-points, further k-points of its own for the field's response): 1.7 min on 16 vCPUs (AMD EPYC).", "r²SCAN DFPT Raman tensors and χ⁽²⁾ with their ground state (36 atoms, 18 k-points, further k-points of its own for the field's response): 1.9 min on 16 vCPUs (AMD EPYC).", "Together these used 57 vCPU-minutes."]}}